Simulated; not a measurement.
{"formula": "C14H10N2Se", "space_group": "C2/c", "property": "effective masses", "method": {"name": "r²SCAN+rVV10 without spin–orbit coupling or phonons, as the bare bands' conductivity masses, averaged over each edge's carriers at 300 K", "program": "The DFT code and BoltzTraP2 26.3.1"}, "notes": ["A carrier's mass is the harmonic mean over directions.", "The distance to the next band is the least at one k-point, among the states within 0.1 eV of the edge.", "Coordinates of k are in the reciprocal axes of the conventional cell.", "The remaining notes are on the crystal's structure and ground state.", "In a crystal of molecules, the gap in r²SCAN+rVV10 was typically 35 to 45% narrower than by G₀W₀ in our tests."], "structure": {"cell": {"a": 26.916, "b": 5.715, "c": 7.145, "beta": 102.81}, "sites": [["C", "8f", 0.0449, 0.1605, 0.3378], ["C", "8f", 0.0978, 0.1998, 0.4359], ["C", "8f", 0.1129, 0.4111, 0.5308], ["C", "8f", 0.1343, 0.0264, 0.4329], ["C", "8f", 0.1633, 0.447, 0.6236], ["C", "8f", 0.1848, 0.0652, 0.5229], ["C", "8f", 0.1995, 0.2744, 0.6193], ["H", "8f", 0.0849, 0.4525, 0.0327], ["H", "8f", 0.1229, 0.1352, 0.8564], ["H", "8f", 0.1741, 0.39, 0.1993], ["H", "8f", 0.213, 0.0683, 0.0157], ["H", "8f", 0.2391, 0.3033, 0.6889], ["N", "8f", 0.0246, 0.0464, 0.7973], ["Se", "4e", 0, 0.408, 0.25]], "relaxed_in": "r²SCAN+rVV10", "starting_structure": "a measured one from the Crystallography Open Database"}, "values": {"electron_mass_mₑ": 9.2, "electron_masses_by_direction_mₑ": {"at 6° from c": 4.3, "at 6° from the normal to the bc plane": 17, "along b": 30}, "electron_density_of_states_mass_mₑ": 11, "effective_density_of_conduction_states_at_300_K_per_cm3": 9.3e+20, "conduction_bottom_at": "near k = (0, 0.33, 0)", "distance_to_the_next_conduction_band_eV": 0.0, "hole_mass_mₑ": 6.6, "hole_masses_by_direction_mₑ": {"at 8° from the normal to the bc plane": 3.2, "along b": 13, "at 8° from c": 14}, "hole_density_of_states_mass_mₑ": 7.3, "effective_density_of_valence_states_at_300_K_per_cm3": 4.9e+20, "valence_top_at": "zone-boundary point k = (1, 0, 0)", "distance_to_the_next_valence_band_eV": 0.0}, "ground_state": {"method": "r²SCAN+rVV10", "program": "dft", "energy_above_hull_meV_per_atom": 239, "magnetic_order": "none"}, "notes_on_the_results": {"on_the_method": {"known_error": "We have no test on crystals of molecules or on bands as narrow as its electrons' and holes', whose masses depend strongly on the functional, and whose real carriers often hop as small polarons."}}, "run_times": {"this_property": ["r²SCAN+rVV10 single point with band energies, 6 runs (54 atoms, 25 k-points): from 11 s (bands at 26 k-points) to 69 s (bands at 260 k-points) on 16 vCPUs (Intel Xeon), summing to 4.2 min.", "BoltzTraP2, band interpolation and Boltzmann transport (54 atoms, 7 bands, 549 irreducible k-points): 17 s on 4 vCPUs (AMD EPYC).", "Together these used 68 vCPU-minutes."]}}